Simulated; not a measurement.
{"subject": "Diffusion of one Cu adatom on one layer of pseudomorphic Cu on Pt(111)", "series": ["Adatoms on one layer of pseudomorphic Cu on Pt(111), in which the adatom changes", "Cu adatoms on Pt(111), with a pseudomorphic cap beneath them, in which the cap changes"], "substrate": "The cell has Cu₁₆Pt₄₈ and one adatom, in 11.10 × 11.10 Å at 60°, and is 22.3 Å high. It was cut from the fcc crystal (a = 3.926 Å in r²SCAN+rVV10), with close-packed rows along x, and its lowest 32 atoms are held. The added element's arrangement is a chosen model, begun on the sites that continue the metal's own stacking, and wasn't compared with others, such as mixed, clustered or misfitted ones. The clean slab was relaxed in each semilocal method, also from one random shake, which found nothing lower by over 0.02 eV. No other reconstruction was tried, whatever the real face does.", "method": {"r²SCAN+rVV10": "Plane-wave PAW in the DFT code, with a cutoff of 570 eV (the middle of a smooth one), 3 × 3 k-points centred on Γ, Gaussian smearing of 0.15 eV extrapolated to zero, and a dipole correction. Sites and saddles were run without spin, unless a test of each found a lower magnetic state. Each site and saddle is converged to 0.03 eV/Å on DFT's own forces, and each saddle's DFT curvature along its path is negative or nearly zero, unless a doubt says otherwise. Forces had an SCF tolerance of 1e-6 eV an atom, which is looser than the default. Each energy had the default, and the program's search for lower electronic states.", "PBEsol": "Converged in the same way at its own lattice constant (-0.2%), with a cutoff of 420 eV. Its points began at r²SCAN+rVV10's, and it had no search of its own for other sites or paths.", "RPBE": "Converged in the same way at its own lattice constant (+1.7%), with a cutoff of 420 eV. Its points began at r²SCAN+rVV10's, and it had no search of its own for other sites or paths.", "search": "The learned potential PET-MAD-S v1.6.0 and then PET-OMAD-S v1.0.0, corrected to this case's 18 r²SCAN+rVV10 points, proposed the structures. From 6 unlike places it found 3 sites and traced 2 paths between sites, and 6 exchanges with one surface atom, of which DFT followed the lowest if it came within about 0.6 eV of the hops. Every energy here is DFT's, but which sites a saddle joins, and the stability of each point in other directions, rest on that corrected potential.", "left_out": "The energies have no zero-point or thermal part, and no spin–orbit coupling. The cell is neutral, and the surface has no defects but those named."}, "known_errors": ["No measurement on a strained, capped, alloyed or partly covered metal was compared. Against 87 measured barriers on flat faces, mostly of metals, r²SCAN+rVV10's median error is 26% (0.08 eV), more often too high than too low, which misses our mark of 20%. Between cases that share an adatom or a substrate and differ by over 0.1 eV, it has the right order in 169 of 186 pairs, with a mean error of 47% of the mean difference. The measurements have errors too, and those of different laboratories sometimes differ severalfold. On the 67 that all three have, the median errors are 25% in r²SCAN+rVV10, 26% in PBEsol and 19% in RPBE.", "Against 26 measured adsorption energies of metal atoms, nearly all on metals, r²SCAN+rVV10's median error is 26% (0.53 eV; always guessing the measured median gives 15%), and it binds too strongly in 21. That misses our mark of 10%.", "A harder search from other starts, begun on another potential, was made for 24 random cases of this sort. It changed none of 31 barriers by over 0.03 eV, and 2 more had a value in only one of the searches. Rearranged structures are only met by chance, and it met one over 0.1 eV below the usual search's lowest in 1 of those cases. In one its lowest site was 1.6 eV (20%) higher.", "In 15 random cases on flat metals, two more layers with a finer k-mesh and more vacuum changed barriers by a mean of 0.01 eV (2% of their mean size) and at most 0.03 eV, and adsorption energies by a mean of 0.04 eV (1% or less of their mean size) and at most 0.14 eV. In 1 case the larger cell gave no barrier. In one more the two cells' lowest sites were unlike structures, 2.8 eV apart.", "In 11 random cases on flat metals, a wider cell changed barriers by a mean of 0.01 eV (3% of their mean size) and at most 0.07 eV, and adsorption energies by a mean of 0.04 eV (1% of their mean size) and at most 0.11 eV. In one more the two cells' lowest sites were unlike structures, 1.1 eV apart."], "meanings": "An adsorption energy is from the clean slab and the free atom, and is negative where the atom binds. A barrier for hopping is the highest saddle on the lowest route that was found from the adatom's lowest site to a copy of it, less that site's energy. A structure counts as rearranged, and not as a site, if an atom of the slab has left its place, or if the adatom lies over 2 Å below where it would touch the slab from above (by covalent radii). In an exchange the adatom takes a surface atom's place, and that atom becomes the adatom. Its barrier also counts from the lowest site.", "doubts": ["Some of these results are doubtful; see the notes after them."], "energies_eV": {"barrier for hopping, in the easiest direction": {"r²SCAN+rVV10": 0.053, "PBEsol": 0.061, "RPBE": 0.066}, "barrier for exchange with a surface atom": {"r²SCAN+rVV10": 0.232, "PBEsol": 0.298, "RPBE": 0.567}, "adsorption energy": {"r²SCAN+rVV10": -3.329, "PBEsol": -3.264, "RPBE": -2.428}}, "agreement_between_methods": ["The barrier for hopping spans 0.013 eV among these 3 methods, or 22% of their mean size.", "The adsorption energy spans 0.901 eV among these 3 methods, or 30% of their mean size.", "Of the easiest hop and exchange, the easiest hop is lower in r²SCAN+rVV10, PBEsol and RPBE.", "They agree on the sign of each energy that more than one of them gives."], "rates_per_second": {"about": "At 25, 100, 250 and 400 °C, for crossing one copy of that saddle from the site that its barrier counts from, by transition-state theory with no tunnelling or recrossing. Every method takes r²SCAN+rVV10's prefactors, which treat the adatom alone, on a held slab, as a quantum harmonic oscillator. The prefactors haven't been checked against measurements, and an error of 0.1 eV in a barrier changes a rate 49-fold at 25 °C and 5.6-fold at 400 °C.", "hopping, in the easiest direction": {"prefactor": "2.5e12, 2.5e12, 2.5e12, 2.5e12 (from vibrations of 3.3, 3.3 and 5.2 THz at the site, and 4.4 and 5.1 THz across the saddle)", "note": "The barrier is under 3 kT from 25 °C in r²SCAN+rVV10, PBEsol and RPBE. The motion is then no longer by separate hops, and the rate is only a scale.", "r²SCAN+rVV10": "3.2e11, 4.8e11, 7.7e11, 1.0e12", "PBEsol": "2.3e11, 3.7e11, 6.4e11, 8.7e11", "RPBE": "1.9e11, 3.2e11, 5.8e11, 8.0e11", "fastest_over_slowest": "1.7, 1.5, 1.3, 1.3"}, "exchange with a surface atom": {"prefactor": "2.5e12, 2.5e12, 2.5e12, 2.5e12 (assumed to be that for hopping in the easiest direction, so these rates may be tenfold off or more)", "r²SCAN+rVV10": "3.0e8, 1.8e9, 1.5e10, 4.6e10", "PBEsol": "2.3e7, 2.4e8, 3.4e9, 1.5e10", "RPBE": "6.5e2, 5.5e4, 8.6e6, 1.4e8", "fastest_over_slowest": "4.6e5, 3.3e4, 1.7e3, 3.2e2"}}, "routes_in_r²SCAN+rVV10": {"barrier for hopping, in the easiest direction": "Routes of this height span the whole plane. On the corrected potential one of them has 4 moves, of 0.9, 0.7, 0.7 and 0.9 Å, and advances by (1.4, -2.4) Å.", "barrier for exchange with a surface atom": "On the corrected potential the Cu atom that is pushed out ends 2.8 Å from where the adatom was."}, "sites_and_saddles_in_r²SCAN+rVV10": {"lowest site": {"place": "an fcc hollow (above no atom of the second layer)", "nearest_neighbours_A": "3 Cu at 2.34", "height_over_the_clean_slab's_outermost_atom_A": 1.62, "most_displaced_atom_of_the_slab": "Cu, by 0.09 Å", "adatom's_Bader_charge_e": -0.03, "adatom's_Hirshfeld_moment_muB": 0.0, "change_in_the_work_function_eV": -0.13, "atoms_around_the_adatom_A": "Cu 0.00 0.00 0.00; Cu 1.47 -0.85 -1.62; Cu 0.00 1.70 -1.62; Cu -1.47 -0.85 -1.62; Cu 2.73 1.58 -1.61; Cu 0.00 -3.16 -1.61; Cu -2.74 1.58 -1.61; Pt 1.38 0.80 -3.66; Pt 0.00 -1.59 -3.66; Pt -1.38 0.80 -3.66"}, "saddle of the hop": {"energy_over_the_lowest_site_eV": 0.053, "place": "0.3 Å from a bridge", "nearest_neighbours_A": "2 Cu at 2.30, 1 Cu at 2.52", "height_over_the_clean_slab's_outermost_atom_A": 1.6, "most_displaced_atom_of_the_slab": "Cu, by 0.32 Å", "adatom's_Bader_charge_e": -0.02, "adatom's_Hirshfeld_moment_muB": 0.0, "change_in_the_work_function_eV": -0.11, "adatom's_rough_share_of_the_motion_along_the_path": 0.73, "atoms_around_the_adatom_A": "Cu 0.00 0.00 0.00; Cu -0.55 -1.53 -1.62; Cu 1.05 1.25 -1.62; Cu -1.72 0.99 -1.54; Cu 2.05 -1.18 -1.53; Pt -0.43 0.25 -3.63; Cu -3.23 -1.39 -1.59; Cu -0.41 3.49 -1.59; Cu 0.93 -3.76 -1.60; Cu 3.72 1.08 -1.60"}, "saddle of the exchange": {"energy_over_the_lowest_site_eV": 0.232, "nearest_neighbours_A": "2 Cu at 2.24, 1 Cu at 2.35, 1 Pt at 2.51, 1 Pt at 2.62", "height_over_the_clean_slab's_outermost_atom_A": 0.13, "most_displaced_atom_of_the_slab": "Cu, by 1.22 Å, with its neighbours 2 Cu at 2.24, 1 Cu at 2.35, 1 Pt at 2.51, 1 Pt at 2.62 Å", "adatom's_Bader_charge_e": 0.09, "adatom's_Hirshfeld_moment_muB": 0.0, "cell's_moment_muB": 4.06, "change_in_the_work_function_eV": 0.12, "adatom's_rough_share_of_the_motion_along_the_path": 0.22, "atoms_around_the_adatom_A": "Cu 0.00 0.00 0.00; Cu 1.72 -1.43 0.00; Cu -1.12 1.94 0.00; Cu -1.90 -1.39 -0.04; Pt 1.23 0.39 -2.15; Pt -1.56 0.40 -2.07; Pt -0.15 -1.96 -2.01; Cu 2.64 1.07 -0.11; Cu -3.28 1.00 -0.04; Pt -0.17 2.81 -2.15; Cu -0.17 -3.69 -0.10; Cu 1.12 3.70 -0.11; Pt 2.63 -2.02 -2.21; Pt -2.95 -2.02 -2.19"}}, "clean_surface": {"work_function_eV": {"r²SCAN+rVV10": 4.71, "PBEsol": 4.73, "RPBE": 4.43}, "top_layer's_d_band_centre_from_the_Fermi_level_eV": {"r²SCAN+rVV10": {"Cu": -2.01}}}, "free_atom": {"moment_muB": {"r²SCAN+rVV10": 1.0, "PBEsol": 1.0, "RPBE": 1.0}}, "notes_on_the_results": {"doubts": ["For the lowest site and clean slab, the program warned in r²SCAN+rVV10 that it couldn't rule out a lower magnetic state."]}, "run_times": ["r²SCAN+rVV10 relaxation of a bulk metal in the DFT code (1 atoms): 10 s on 8 vCPUs (AMD EPYC).", "r²SCAN+rVV10 relaxation of a clean slab (64 atoms): 1,354 s on 16 vCPUs (AMD EPYC).", "search for sites and paths on the learned potential PET-MAD-S v1.6.0 (65 atoms): 308 s on 8 vCPUs (AMD EPYC).", "r²SCAN+rVV10 single points that steer the search in the DFT code, 4 runs (65 atoms): 180 to 448 s each on 16 vCPUs (AMD EPYC, AMD EPYC 9755, Intel Xeon).", "search for sites and paths on the learned potential PET-OMAD-S v1.0.0, corrected to the DFT points so far, 4 runs (65 atoms): 111 to 256 s each on 8 vCPUs (AMD EPYC, Intel Xeon).", "r²SCAN+rVV10 points that settle a minimum, and its search for lower states, in the DFT code, 2 runs (65 atoms): 1,439 to 4,610 s each on 16 vCPUs (AMD EPYC, Intel Xeon).", "r²SCAN+rVV10 points that settle a saddle, and its search for lower states, in the DFT code, 2 runs (65 atoms): 1,600 to 2,449 s each on 16 vCPUs (AMD EPYC).", "r²SCAN+rVV10 single point of a clean slab, with the search for lower states, in the DFT code (64 atoms): 3,303 s on 16 vCPUs (Intel Xeon).", "r²SCAN+rVV10 states of a free atom in the DFT code (1 atoms): 40 s on 8 vCPUs (AMD EPYC).", "r²SCAN+rVV10 single points for the adatom's vibrations in the DFT code, 2 runs (65 atoms): 458 to 527 s each on 16 vCPUs (AMD EPYC 9755, Intel Xeon).", "PBEsol relaxation of a bulk metal in the DFT code (1 atoms): 7 s on 8 vCPUs (AMD EPYC).", "PBEsol relaxation of a clean slab, 2 runs (64 atoms): 18 to 202 s each on 16 vCPUs (AMD EPYC).", "PBEsol single point of a clean slab, with the search for lower states, in the DFT code (64 atoms): 336 s on 16 vCPUs (Intel Xeon 6975P-C).", "PBEsol states of a free atom in the DFT code (1 atoms): 11 s on 8 vCPUs (AMD EPYC).", "PBEsol points that settle a minimum, and its search for lower states, in the DFT code, 2 runs (65 atoms): 436 to 816 s each on 16 vCPUs (AMD EPYC, Intel Xeon).", "PBEsol points that settle a saddle, and its search for lower states, in the DFT code, 2 runs (65 atoms): 238 to 370 s each on 16 vCPUs (AMD EPYC).", "RPBE relaxation of a bulk metal in the DFT code (1 atoms): 8 s on 8 vCPUs (AMD EPYC).", "RPBE relaxation of a clean slab, 2 runs (64 atoms): 21 to 214 s each on 16 vCPUs (AMD EPYC).", "RPBE single point of a clean slab, with the search for lower states, in the DFT code (64 atoms): 419 s on 16 vCPUs (AMD EPYC 9755).", "RPBE states of a free atom in the DFT code (1 atoms): 11 s on 8 vCPUs (AMD EPYC).", "RPBE points that settle a minimum, and its search for lower states, in the DFT code, 2 runs (65 atoms): 655 to 1,098 s each on 16 vCPUs (Intel Xeon).", "RPBE points that settle a saddle, and its search for lower states, in the DFT code, 2 runs (65 atoms): 311 to 946 s each on 16 vCPUs (AMD EPYC, Intel Xeon)."]}